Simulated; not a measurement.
{"material": "amorphous SiO₂/largely crystalline HfO₂ with an oxide layer of 75% Sc and 25% Ge", "family": "dipole layers between amorphous silica and largely crystalline hafnia", "design": {"dopant": "Ge", "codopant": "Sc", "share": 75}, "added_cations_1e14_per_cm2": {"Ge": 1.81, "Sc": 5.44}, "method": "Learned potentials made this structure. NEP89 quenched the two films, and PET-MAD relaxed them, and then, with every mass set to 25 u, melted the middle of the stack at 5000 K, held it at 3200 K for 4.5 ps, cooled it to 1400 K in 9 ps and then to 100 K, and relaxed it. r²SCAN at 500 eV (PAW, Γ point, dipole correction) then relaxed it for up to 12 steps, towards 0.12 eV/Å. Atoms tagged 0 stayed where the potentials put them, and those tagged 2 moved as one body. The undoped stacks' and crystalline oxides' values were calculated beforehand in the DFT code, with the same PAW files. A threshold shift is the vacuum step of a blank, which is the same stack with a layer of HfO₂, less this stack's.", "check_against_measurements": "This method missed its check: for six elements, differences between mean shifts were 0.32 V off, where 0.25 was allowed and predicting no change gives 0.44. That supports a large change's direction, and not its size. The other quantities are unchecked. No measured shift was compared for Ge. Measured with Sc alone, in other stacks: −0.05 V for a whole film of its oxide, with fixed charge taken out (Adachi et al., ECS Transactions 11(4), 157, 2007).", "limits": "There is no silicon channel, gate metal or fixed charge, and the layer was put at the interface by hand. The potentials have no explicit long-range electrostatics. PET-MAD's energies favour large dipoles more than r²SCAN's do, so it probably exaggerates differences between layers. The slab's free faces can set its gap. The melt's height is fixed by an assumed volume for each oxide, which the added thickness mostly repeats.", "note": "This is one small glass. Its step scatters from glass to glass by 0.6 to 1.2 V, depending on the layer, so only the mean of many is a prediction. A state's shares are as the DFT code divides it among the atoms, and another division would give other shares.", "zero_of_the_shifts": "The blank only adds HfO₂ to HfO₂, which should shift nothing, yet its vacuum step lies 0.26 ± 0.05 V from that of the stack with no layer, for an unknown cause. So the zero of these shifts is unsure by about that much, and those from the blank were mostly more negative than the measured ones. This layer's mean shift is negative from the blank and positive from the stack with no layer, so the calculation doesn't show which way it moves a threshold.", "threshold_shift_of_all_cells_V": {"mean": -0.05, "standard_error": 0.074, "cells": 128, "mean_from_the_stack_with_no_layer": 0.215}, "r2SCAN": {"vacuum_step_hafnia_less_silica_eV": -1.27, "slab_gap_eV": 3.554, "highest_filled_state_shares": {"Si": 0.0, "O": 0.94, "Hf": 0.06, "Sc": 0.0, "Ge": 0.0}, "lowest_empty_state_shares": {"Si": 0.0, "O": 0.41, "Hf": 0.59, "Sc": 0.0, "Ge": 0.0}, "threshold_shift_V": 0.11, "largest_force_left_eV_per_angstrom": 0.063, "dopants": {"Ge": {"effective_coordination_number": 4.08, "oxygen_bond_angstrom": 1.782, "share_of_its_oxygens_on_Si": 0.38, "share_of_its_oxygens_on_Hf": 0.25}, "Sc": {"effective_coordination_number": 4.47, "oxygen_bond_angstrom": 2.062, "share_of_its_oxygens_on_Si": 0.43, "share_of_its_oxygens_on_Hf": 0.52}}, "Si_O_Si_bridges": 41, "oxygens_on_one_Si": 14, "O_O_bonds": 0}, "structure_from_the_learned_potentials": {"cell_angstrom": [10.5, 10.5, 29.0], "elements": "Si Si O O Si O Si O Si Si O O O O O O Si O O Si O O Si O O O O O Si O O O O Si O O Si Si O O Si O Si Si O O Si Si O O O O O O Si O O O O O O O Si O O Si O Si Si O O Si O O O O O O Hf O Hf O O O Hf O O O O O O O Hf O O Hf O O O Hf O Hf Hf Hf Hf O Hf O Hf Hf O Hf O O O O O Hf O O Hf Hf O O Hf Hf O O O O O O O O O Hf Hf O O O Hf O Hf Hf O Sc O O O Sc Ge O O O Sc Ge O O O O Sc Sc O O Sc", "tags": "010100001110000111011110010011111110011000011100010101100011100111101110222111122111211111221222111121221221211221212112212121111211122211211112111111111111111111111", "positions_angstrom": [[4.026, 0.804, 6.18], [1.382, 4.322, 15.613], [7.85, 9.579, 5.334], [7.667, 6.49, 10.02], [6.425, 9.243, 6.092], [7.815, 1.216, 8.548], [9.622, 6.257, 6.009], [5.628, 2.714, 8.827], [4.002, 8.134, 11.886], [3.178, 4.247, 11.648], [1.829, 5.855, 15.305], [0.784, 2.546, 5.489], [5.471, 4.987, 5.54], [0.204, 5.222, 5.309], [9.85, 6.064, 7.628], [5.503, 7.63, 11.334], [7.171, 2.499, 9.338], [1.842, 9.485, 8.978], [6.724, 6.075, 7.601], [7.068, 5.388, 9.004], [10.434, 4.665, 9.888], [3.328, 4.12, 10.034], [9.463, 2.596, 14.619], [9.876, 7.841, 5.662], [8.093, 5.905, 5.5], [4.35, 9.67, 12.34], [2.8, 4.302, 5.428], [1.184, 4.244, 7.502], [6.996, 7.04, 11.392], [7.263, 2.351, 10.977], [1.459, 6.629, 8.895], [2.222, 1.414, 9.881], [6.262, 3.366, 13.304], [4.639, 4.012, 9.112], [5.658, 5.085, 9.749], [3.598, 0.368, 7.714], [8.024, 10.09, 8.458], [1.608, 8.057, 9.702], [8.323, 7.932, 11.886], [4.524, 2.376, 6.024], [1.084, 0.961, 5.792], [5.212, 10.276, 5.708], [9.383, 9.387, 5.904], [9.379, 8.998, 11.081], [9.975, 5.863, 13.08], [4.499, 4.948, 12.245], [1.238, 4.073, 5.89], [2.177, 0.593, 8.502], [4.113, 4.438, 7.681], [2.392, 9.943, 14.908], [6.049, 7.687, 5.693], [2.909, 7.914, 10.699], [2.629, 0.649, 5.312], [8.361, 9.516, 9.918], [5.786, 4.943, 13.208], [6.734, 9.429, 7.694], [9.28, 9.691, 7.509], [1.032, 0.646, 7.38], [7.854, 3.946, 8.924], [0.572, 2.433, 11.686], [0.189, 8.178, 10.571], [10.432, 10.447, 5.211], [4.257, 4.004, 6.124], [8.798, 2.88, 13.084], [7.819, 6.614, 15.564], [1.964, 1.687, 11.509], [2.084, 0.411, 12.54], [0.467, 5.274, 8.522], [7.324, 2.294, 12.608], [9.772, 10.086, 12.156], [3.137, 2.685, 12.053], [6.55, 6.152, 6.007], [5.527, 9.731, 22.977], [7.993, 8.311, 21.635], [2.978, 9.854, 23.09], [0.087, 3.795, 14.83], [5.074, 9.686, 14.944], [0.24, 1.188, 21.048], [2.828, 2.907, 17.752], [0.001, 9.882, 23.133], [9.829, 1.308, 22.78], [6.547, 8.173, 17.281], [0.212, 8.136, 21.041], [7.924, 10.105, 15.532], [9.596, 4.645, 22.648], [4.241, 10.067, 18.388], [9.49, 10.262, 18.608], [1.518, 8.225, 17.376], [4.077, 2.9, 19.347], [0.256, 4.697, 21.006], [3.089, 6.512, 23.018], [8.017, 4.46, 21.464], [5.457, 1.37, 18.869], [0.593, 2.971, 22.927], [8.462, 6.337, 23.108], [6.749, 9.916, 21.407], [6.578, 3.085, 19.22], [7.058, 1.233, 17.572], [5.43, 4.947, 21.026], [2.715, 6.455, 17.512], [5.557, 1.255, 21.172], [5.17, 8.29, 18.794], [4.232, 8.194, 22.529], [1.922, 2.967, 21.401], [8.8, 7.225, 13.94], [2.745, 8.221, 21.114], [1.634, 9.917, 21.484], [1.442, 2.996, 19.374], [4.284, 1.008, 22.781], [0.374, 1.152, 18.94], [3.827, 4.721, 17.449], [9.654, 7.986, 22.685], [0.402, 6.397, 22.989], [9.417, 6.471, 19.26], [2.823, 4.759, 21.174], [9.127, 4.831, 17.412], [5.81, 1.698, 23.789], [5.265, 4.746, 18.984], [9.139, 8.159, 17.427], [8.68, 2.917, 23.489], [6.958, 6.286, 21.591], [10.466, 4.688, 18.923], [8.068, 0.827, 22.06], [1.778, 1.121, 17.477], [4.352, 4.895, 22.683], [7.971, 6.469, 17.716], [1.409, 6.356, 19.182], [5.368, 8.349, 20.854], [4.07, 6.618, 19.045], [3.508, 2.972, 22.852], [1.337, 9.868, 19.48], [6.572, 4.854, 17.406], [4.034, 7.798, 16.743], [5.581, 6.724, 22.965], [2.762, 1.103, 21.26], [1.716, 6.421, 21.42], [7.851, 3.181, 17.561], [9.503, 2.719, 18.697], [6.04, 4.25, 23.469], [4.573, 2.058, 17.002], [7.86, 9.848, 17.493], [5.342, 5.38, 14.689], [0.101, 8.221, 18.826], [6.87, 2.764, 22.55], [4.336, 1.52, 14.124], [4.614, 3.004, 15.226], [2.626, 3.282, 15.536], [1.857, 5.04, 12.17], [3.318, 7.428, 13.178], [0.489, 10.222, 13.729], [3.658, 10.464, 13.773], [6.706, 6.527, 19.424], [10.215, 1.2, 14.698], [6.671, 9.945, 19.338], [10.419, 4.265, 11.786], [6.697, 10.022, 14.308], [0.034, 8.195, 14.133], [7.0, 5.868, 12.577], [6.892, 8.303, 13.879], [8.239, 2.772, 15.637], [1.46, 6.697, 13.501], [2.79, 9.744, 16.912], [1.25, 4.44, 17.27], [7.004, 0.802, 13.14], [5.744, 7.386, 15.409]]}, "structure_after_r2SCAN": {"cell_angstrom": [10.5, 10.5, 29.0], "elements": "Si Si O O Si O Si O Si Si O O O O O O Si O O Si O O Si O O O O O Si O O O O Si O O Si Si O O Si O Si Si O O Si Si O O O O O O Si O O O O O O O Si O O Si O Si Si O O Si O O O O O O Hf O Hf O O O Hf O O O O O O O Hf O O Hf O O O Hf O Hf Hf Hf Hf O Hf O Hf Hf O Hf O O O O O Hf O O Hf Hf O O Hf Hf O O O O O O O O O Hf Hf O O O Hf O Hf Hf O Sc O O O Sc Ge O O O Sc Ge O O O O Sc Sc O O Sc", "tags": "010100001110000111011110010011111110011000011100010101100011100111101110222111122111211111221222111121221221211221212112212121111211122211211112111111111111111111111", "positions_angstrom": [[4.026, 0.804, 6.18], [1.518, 4.09, 15.367], [7.85, 9.579, 5.334], [7.765, 6.437, 9.96], [6.425, 9.243, 6.092], [7.815, 1.216, 8.548], [9.622, 6.257, 6.009], [5.628, 2.714, 8.827], [4.104, 8.035, 11.776], [3.236, 4.171, 11.617], [1.98, 5.637, 15.15], [0.784, 2.546, 5.489], [5.471, 4.987, 5.54], [0.204, 5.222, 5.309], [9.85, 6.064, 7.628], [5.588, 7.527, 11.215], [7.172, 2.498, 9.297], [1.868, 9.481, 8.979], [6.724, 6.075, 7.601], [7.104, 5.36, 8.969], [10.451, 4.645, 9.884], [3.344, 4.098, 10.008], [9.577, 2.447, 14.432], [9.876, 7.841, 5.662], [8.093, 5.905, 5.5], [4.466, 9.567, 12.207], [2.8, 4.302, 5.428], [1.184, 4.244, 7.502], [7.086, 6.962, 11.333], [7.262, 2.328, 10.919], [1.486, 6.607, 8.854], [2.244, 1.423, 9.858], [6.352, 3.261, 13.263], [4.66, 4.015, 9.1], [5.7, 5.07, 9.729], [3.598, 0.368, 7.714], [8.024, 10.09, 8.458], [1.653, 8.028, 9.656], [8.423, 7.847, 11.813], [4.524, 2.376, 6.024], [1.084, 0.961, 5.792], [5.212, 10.276, 5.708], [9.383, 9.387, 5.904], [9.432, 8.952, 11.028], [10.068, 5.83, 13.007], [4.585, 4.836, 12.176], [1.238, 4.073, 5.89], [2.177, 0.593, 8.502], [4.113, 4.438, 7.681], [2.533, 9.781, 14.767], [6.049, 7.687, 5.693], [2.967, 7.84, 10.63], [2.629, 0.649, 5.312], [8.388, 9.509, 9.91], [5.883, 4.838, 13.109], [6.734, 9.429, 7.694], [9.28, 9.691, 7.509], [1.032, 0.646, 7.38], [7.876, 3.918, 8.861], [0.652, 2.372, 11.7], [0.24, 8.141, 10.521], [10.432, 10.447, 5.211], [4.257, 4.004, 6.124], [8.879, 2.746, 12.933], [7.918, 6.402, 15.354], [2.034, 1.626, 11.488], [2.192, 0.308, 12.445], [0.467, 5.274, 8.522], [7.385, 2.187, 12.522], [9.835, 10.006, 12.134], [3.215, 2.616, 12.022], [6.55, 6.152, 6.007], [5.693, 9.421, 22.706], [8.159, 8.002, 21.363], [3.144, 9.544, 22.819], [0.191, 3.669, 14.562], [5.201, 9.564, 14.831], [0.407, 0.878, 20.783], [2.943, 2.615, 17.492], [0.166, 9.572, 22.862], [9.995, 0.998, 22.509], [6.681, 7.912, 17.048], [0.378, 7.826, 20.772], [8.127, 9.778, 15.272], [9.762, 4.335, 22.376], [4.377, 9.794, 18.201], [9.643, 9.95, 18.362], [1.644, 7.926, 17.126], [4.194, 2.603, 19.095], [0.422, 4.393, 20.744], [3.255, 6.202, 22.747], [8.183, 4.15, 21.192], [5.585, 1.074, 18.611], [0.758, 2.661, 22.656], [8.628, 6.027, 22.837], [6.915, 9.606, 21.136], [6.702, 2.783, 18.981], [7.195, 0.933, 17.31], [5.603, 4.626, 20.759], [2.854, 6.182, 17.263], [5.723, 0.945, 20.9], [5.311, 8.002, 18.556], [4.398, 7.884, 22.257], [2.088, 2.657, 21.13], [8.932, 7.195, 13.858], [2.911, 7.911, 20.843], [1.8, 9.607, 21.213], [1.58, 2.695, 19.115], [4.45, 0.698, 22.51], [0.51, 0.858, 18.691], [3.947, 4.427, 17.184], [9.82, 7.677, 22.414], [0.568, 6.087, 22.718], [9.567, 6.183, 19.013], [2.988, 4.449, 20.902], [9.248, 4.533, 17.187], [5.976, 1.388, 23.518], [5.384, 4.446, 18.723], [9.277, 7.861, 17.172], [8.846, 2.607, 23.218], [7.124, 5.976, 21.319], [10.605, 4.389, 18.673], [8.234, 0.517, 21.788], [1.913, 0.834, 17.232], [4.518, 4.585, 22.411], [8.102, 6.173, 17.467], [1.562, 6.038, 18.912], [5.531, 8.048, 20.598], [4.224, 6.314, 18.791], [3.674, 2.662, 22.58], [1.499, 9.569, 19.206], [6.694, 4.551, 17.165], [4.16, 7.582, 16.557], [5.746, 6.414, 22.693], [2.928, 0.793, 20.988], [1.881, 6.111, 21.148], [7.981, 2.884, 17.356], [9.638, 2.412, 18.465], [6.206, 3.94, 23.198], [4.705, 1.787, 16.761], [8.008, 9.556, 17.255], [5.42, 5.282, 14.576], [0.237, 7.929, 18.566], [7.035, 2.455, 22.278], [4.513, 1.376, 13.918], [4.766, 2.842, 15.039], [2.744, 3.042, 15.258], [1.924, 4.96, 12.146], [3.459, 7.332, 13.09], [0.629, 10.102, 13.65], [3.789, 10.336, 13.65], [6.848, 6.246, 19.168], [10.368, 1.088, 14.615], [6.828, 9.644, 19.074], [10.478, 4.201, 11.772], [6.802, 9.856, 14.132], [0.212, 8.1, 14.073], [7.087, 5.734, 12.448], [6.917, 8.129, 13.681], [8.325, 2.566, 15.418], [1.578, 6.625, 13.414], [2.912, 9.485, 16.756], [1.354, 4.106, 17.014], [7.106, 0.678, 13.017], [5.814, 7.235, 15.212]]}, "run_times": ["melt and quench of 2 cells with the learned potential PET-MAD, 64 runs (165 atoms): 1,991 to 5,880 s each on 4 vCPUs (AMD EPYC, Intel Xeon).", "r²SCAN relaxation, 128 runs (165 atoms): 129 to 1,307 s each on 16 vCPUs (AMD EPYC, Intel Xeon).", "HSE06 single point, 4 runs (165 atoms): 437 to 1,139 s each on 16 vCPUs (AMD EPYC, Intel Xeon)."]}